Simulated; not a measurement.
{"formula": "La2SnI2", "space_group": "P-3m1", "property": "refractive index and optical absorption", "method": {"name": "r²SCAN+rVV10 by independent particles, moved to HSE06's gap, without excitons, local fields, phonons or spin–orbit coupling", "program": "dft", "known_error": "In our tests on 54 crystals with direct gaps over 1.2 eV, it missed the refractive index measured below the gap by 3% on average, while Abbe numbers were about a quarter too high, and absorption near the edge was often only half the measured."}, "notes": ["Local fields would lower the index and the absorption most for light polarised perpendicular to its layers. In our tests on four layered semiconductors, that index less the one within the layers was 0.2 to 0.6 too high, so a large birefringence may be half the real one, and a small one many times too small or of the wrong sign. If p, d or f levels of I form a band edge, spin–orbit coupling mixes them, which can brighten a weak or forbidden transition, though not one that parity forbids, and can shrink the spread between polarisations. r²SCAN+rVV10 misplaces the f levels of La, so the transitions from or to them are unreliable.", "The remaining notes are on the crystal's structure and ground state.", "The ground state's two gaps alone don't show whether spin–orbit coupling has inverted the bands.", "With spin–orbit coupling a gap in r²SCAN+rVV10 is usually too narrow, unless the bands are inverted, so it needn't be nearer the real one than the gap without."], "caution": "Some of these results are doubtful; see the notes after them.", "values": {"refractive_index_at_long_wavelengths": 3.56, "electronic_permittivity": 12.7, "refractive_index_at_589_nm": 2.35, "refractive_index_at_589_nm_by_polarisation": {"across c": 1.89, "along c": 3.08}, "birefringence_at_long_wavelengths": 0.906, "birefringence_at_589_nm": 1.188, "abbe_number": null, "onset_of_direct_absorption_at_1_per_μm_eV": 0.66, "onset_above_band_gap_eV": 0.24, "onset_of_direct_absorption_at_10_per_μm_eV": 0.77, "direct_absorption_at_589_nm_per_μm": 19, "efficiency_of_an_ideal_solar_cell_0.5_μm_thick_by_direct_absorption_percent": 9.5}, "structure": {"cell": {"a": 4.623, "c": 10.883}, "sites": [["La", "2d", "1/3", "2/3", 0.1655], ["Sn", "1a", 0, 0, 0], ["I", "2d", "1/3", "2/3", 0.6539]], "relaxed_in": "r²SCAN+rVV10", "starting_structure": "a calculated one from the Alexandria database"}, "ground_state": {"method": "r²SCAN+rVV10", "program": "dft", "energy_above_hull_meV_per_atom": 0, "magnetic_order": "none"}, "notes_on_the_results": {"notes": ["Every transition is moved up by 0.15 eV, which makes the least direct gap 0.66 eV, as in HSE06. The band gap in HSE06 is 0.42 eV, and without phonons nothing is absorbed between the two.", "The transition across r²SCAN+rVV10's least direct gap, at M, is weak: its Kane energy 2|p|²/m is 0.98 eV, as a mean over polarisations (1.5 across c and 0.00 along c). No transition at that point up to 3.0 eV higher has a mean Kane energy of 1 eV.", "Some polarisation reaches 1 per μm at 0.66 eV, and at 1.06 eV all of them do, a spread of 0.41 eV. By axis, it is first reached at 0.66 eV across c and 1.06 eV along c.", "Up to 8 eV, the mean ε₂, smoothed by 0.1 eV, has peaks of 12 at 0.9 eV, 5.6 at 2.6 eV, 6.9 at 4.2 eV and 7.8 at 6.2 eV.", "Light of 589 nm lies above the direct gap, so the index there is the real part of a complex one, which we haven't tested and which can change fast with the wavelength. The mean index rises by 0.4114 from 656 to 486 nm, for an Abbe number of 3.3, which doesn't count, since the crystal absorbs at or near those wavelengths.", "Sunlight (AM1.5G) offers 66.8 mA/cm² above the band gap of 0.42 eV, of which a film 500 nm thick on a mirror, with no reflection at its front, absorbs 61.1 by direct transitions. With only the radiative loss of a perfect absorber with that gap, a film's efficiency would be 9.5%.", "Where absorption is strong near so narrow a direct gap, a small error in that gap changes the index greatly, even at long wavelengths. So the index, the permittivity and any birefringence may be far off.", "Spin–orbit coupling, which is left out, narrows the band gap by 0.15 eV, but hardly changes the least direct one. A solar cell's efficiency could be far from this one.", "The onsets share the error of HSE06's gap. In our tests on 27 semiconductors to which it gave under 1 eV, HSE06 missed the measured gap by 0.2 eV on average.", "The remaining notes are on the crystal's structure and ground state.", "In r²SCAN+rVV10, a gap as narrow as this crystal's is often half the real one, or less."]}, "run_times": {"this_property": ["HSE06 single point (5 atoms, 72 k-points): 14 s on 16 vCPUs (Intel Xeon).", "r²SCAN+rVV10 single point with independent-particle optics (5 atoms, 243 k-points, 94 bands, k·p interpolation between the k-points): 53 s on 4 vCPUs (Intel Xeon).", "r²SCAN+rVV10 single point with independent-particle optics (5 atoms, 243 k-points, 1 k-point for the optics, 34 empty bands): 32 s on 4 vCPUs (Intel Xeon).", "Together these used 9.4 vCPU-minutes."]}}